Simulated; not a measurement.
{"formula": "Rb2PtPo2", "space_group": "Immm", "property": "refractive index and optical absorption", "method": {"name": "r²SCAN with spin–orbit coupling, by independent particles, with the shift that would give HSE06's gap without the coupling, and without excitons, local fields or phonons", "program": "dft", "known_error": "In our tests it missed 15 measured gaps of compounds of Tl, Pb or Bi by 0.4 eV on average, mostly too low, and eight refractive indices were 4% too high."}, "notes": ["Each transition is smeared by 0.1 eV, which limits how well an onset is placed.", "The onsets share the error of HSE06's gap. In our tests on nine compounds of Pd, Pt or Ir without moments, none an oxide, fluoride or chloride, HSE06 missed the measured gap by 0.3 eV on average, either way.", "The remaining notes are on the crystal's structure and ground state.", "Nearly all the compounds of Po from which the hull is built are copies of like elements' compounds, so a missing competing phase is likelier than usual.", "The ground state's two gaps alone don't show whether spin–orbit coupling has inverted the bands.", "Without spin–orbit coupling, the gap in r²SCAN+rVV10 of a compound of Pb, Bi or Po can be far wider than the real one, as it is in PbTe and Bi₂Te₃.", "With spin–orbit coupling a gap in r²SCAN+rVV10 is usually too narrow, unless the bands are inverted, so it needn't be nearer the real one than the gap without."], "values": {"refractive_index_at_long_wavelengths": 2.78, "electronic_permittivity": 7.95, "refractive_index_at_589_nm": 3.29, "refractive_index_at_589_nm_by_polarisation": {"along a": 4.35, "along b": 3.17, "along c": 2.34}, "birefringence_at_long_wavelengths": 1.058, "birefringence_at_589_nm": 2.011, "abbe_number": null, "onset_of_direct_absorption_at_1_per_μm_eV": 1.51, "onset_above_band_gap_eV": 1.03, "onset_of_direct_absorption_at_10_per_μm_eV": 1.91, "direct_absorption_at_589_nm_per_μm": 20, "efficiency_of_an_ideal_solar_cell_0.5_μm_thick_by_direct_absorption_percent": 5.2}, "structure": {"cell": {"a": 4.091, "b": 8.19, "c": 10.916}, "sites": [["Rb", "4i", 0, 0, 0.2906], ["Pt", "2b", 0, 0.5, 0.5], ["Po", "4g", 0, 0.2231, 0]], "relaxed_in": "r²SCAN+rVV10", "starting_structure": "a guess, made by putting other elements into another crystal's structure, with its cell estimated from like compounds, by learned potentials and a fit to DFT's volumes"}, "ground_state": {"method": "r²SCAN+rVV10", "program": "dft", "energy_above_hull_meV_per_atom": 0, "magnetic_order": "none"}, "notes_on_the_results": {"notes": ["Every transition is moved up by 0.53 eV, which without the coupling would make the least direct gap 1.85 eV, as in HSE06. The coupling narrows r²SCAN's least direct gap by 0.34 eV, to 0.98 eV, which the shift makes 1.51 eV. It narrows r²SCAN's band gap by 0.57 eV, and the same change turns the 1.04 eV in HSE06 into 0.47 eV.", "Some polarisation reaches 1 per μm at 1.51 eV, and at 1.90 eV all of them do, a spread of 0.40 eV. By axis, it is first reached at 1.51 eV along a, 1.51 eV along b and 1.90 eV along c.", "Up to 9 eV, the mean ε₂, smoothed by 0.1 eV, has peaks of 8.3 at 2.7 eV, 6.8 at 3.9 eV and 7.2 at 5.4 eV.", "Light of 589 nm lies above the direct gap, so the index there is the real part of a complex one, which we haven't tested and which can change fast with the wavelength. The mean index doesn't rise from 656 nm to 486, where it is 3.38 and 3.25, so it has no Abbe number.", "The mean indices, the absorption, its onsets and the efficiency are from n and k averaged over the three principal polarisations, whose permittivities are the eigenvalues of the complex tensor. The electronic permittivity is the mean of those eigenvalues in the static limit, and so needn't be the mean index squared. At 589 nm the three polarisations have indices of 2.34, 3.17 and 4.35, and coefficients 4πk/λ of 2.4, 18 and 40 per μm. Where the polarisations differ much, a real film or powder can be far from their mean, depending on its grains' size and orientation.", "Sunlight (AM1.5G) offers 66.8 mA/cm² above the band gap of 0.47 eV, of which a film 500 nm thick on a mirror, with no reflection at its front, absorbs 28.6 by direct transitions. With only the radiative loss of a perfect absorber with that gap, a film's efficiency would be 5.2%. With so indirect a gap a real film also absorbs with a phonon's help, as silicon does, and could be far more efficient.", "Without the coupling, by the same functional and shift, absorption would reach 1 per μm at 1.96 eV, which is 0.92 eV above its band gap of 1.04 eV; the spread between polarisations would be 0.16 eV; at 589 nm the absorption would be 2.2 per μm and the index 3.54; a film's efficiency would be 10.7%."]}, "run_times": {"this_property": ["r²SCAN single point, 2 runs (5 atoms): 8 s (72 k-points) and 14 s (288 k-points) on 4 vCPUs (Intel Xeon).", "r²SCAN single point with band energies, 3 runs (5 atoms, 135 k-points): from 5 s (bands at 27 k-points) to 27 s (bands at 115 k-points) on 4 vCPUs, summing to 45 s.", "HSE06 single point with band energies (5 atoms, 128 k-points, bands at 3 k-points): 24 s on 16 vCPUs (Intel Xeon).", "r²SCAN+SOC single point with band energies (5 atoms, 80 k-points, with a search for the band edges over many further k-points): 1.9 min on 16 vCPUs (Intel Xeon).", "r²SCAN+SOC ground state and band symmetries (5 atoms, 6×6×6 k-mesh): 39 s on 16 vCPUs (Intel Xeon).", "r²SCAN+SOC single point with independent-particle optics (5 atoms, 288 k-points, 7,776-point k-mesh for the optics, 74 empty bands): 17 min on 32 vCPUs (Intel Xeon).", "r²SCAN single point with independent-particle optics (5 atoms, 288 k-points, 7,776-point k-mesh for the optics, 37 empty bands): 4.3 min on 16 vCPUs (Intel Xeon).", "r²SCAN single point with independent-particle optics (5 atoms, 288 k-points, 37 empty bands, k·p interpolation between the k-points): 5.4 min on 4 vCPUs (Intel Xeon).", "Together these used 11 vCPU-hours."]}}